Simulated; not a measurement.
{"formula": "Cu3FeS4", "space_group": "I-42m", "property": "surface energy and work function", "of": {"face": "(1 0 1)", "termination": "half a plane of Cu, with S at 0.60 Å, Cu at 1.16 Å, S at 1.75 Å and Fe at 2.33 Å beneath it as cut"}, "method": {"name": "r²SCAN on a slab", "program": "dft", "known_error": "In our r²SCAN tests on four faces of Fe and Ni, work functions were 0.25 to 1.0 eV too low, and Fe's mean surface energy matched measurement; other magnets' are untested."}, "notes": ["The slab was started in the crystal's magnetic order, and no other was tried at the face.", "The surface stress is rough: in our test on one face of a metal, it went from 0.8 to 1.9 N/m with the mesh and the thickness.", "The moments are sizes, for each element's outermost atoms, however deep those lie. Each is within a sphere whose radius is about 0.4 of its atom's shortest bond, so a change in that bond at the face changes the value by that alone.", "The cut leaves half of one plane on each side, and a face that ends in a whole plane can have very different values.", "The cut breaks 13.2 Cu–S (2.26 Å) bonds per nm², for the two new faces together.", "The slab is bare and stoichiometric. A learned potential (PET-OMat) chose its cut and starting positions, from which r²SCAN relaxed it. A reconstruction may have been missed, and no other thickness was tried.", "The remaining notes are on the crystal's structure and ground state.", "Without a U, r²SCAN can turn an insulating sulfide or selenide with moments into a metal, as r²SCAN did GaV₄S₈ in our tests, though most such metals had no gap in HSE06 either.", "r²SCAN can give a metal moments that are too large, or that the real one lacks, and can choose the wrong order."], "caution": "Some of these results are doubtful; see the notes after them.", "values": {"surface_energy_J_per_m2": 0.63, "work_function_eV": 5.9, "tensile_surface_stress_averaged_over_directions_N_per_m": -0.1, "outer_atoms_move_out_from_slab_middle_A": {"Cu": -1.48}, "moment_within_spheres_of_topmost_atoms_μB": {"Fe": 3.08}, "their_moment_within_spheres_in_the_crystal_μB": {"Fe": 3.27}}, "structure": {"cell": {"a": 5.216, "c": 10.363}, "sites": [["Cu", "2a", 0, 0, 0], ["Cu", "4d", 0, 0.5, 0.25], ["Fe", "2b", 0, 0, 0.5], ["S", "8i", 0.2477, 0.2477, 0.3758]], "relaxed_in": "r²SCAN", "starting_structure": "a calculated one from the Materials Project", "slab": {"atoms": 48, "thickness_A": 14.0, "surface_cell": {"a": 5.22, "b": 11.6, "gamma": 90.0}}}, "ground_state": {"method": "r²SCAN", "program": "dft", "energy_above_hull_meV_per_atom": 5, "magnetic_order": "ferromagnetic"}, "notes_on_the_results": {"notes": ["Relaxing moves Cu atoms by up to 1.6 Å, so the values are of a face that has rearranged, and may no longer end as it was cut.", "Another cut of this face gives 0.63 J/m², as the mean of its two sides."]}, "run_times": {"this_property": ["The learned potential PET-OMat, first guess at the structure, which DFT may not use (8 atoms): 7 s on 4 vCPUs (Intel Xeon).", "The learned potential PET-OMat, screening and relaxations of candidate slabs, 3 runs (at most 96 atoms): from 35 s (1 face) to 6.1 min (13 faces) on 16 vCPUs (AMD EPYC), summing to 7.5 min.", "r²SCAN relaxation in a fixed cell, 5 runs (spin-polarised, cell with vacuum): from 25 s (16 atoms, 49 k-points, 4 steps) to 6.5 min (48 atoms, 28 k-points, 5 steps) on 16 vCPUs (AMD EPYC), summing to 17 min.", "r²SCAN single point, 10 runs (spin-polarised): from 26 s (16 atoms, 121 k-points, cell with vacuum) to 9.2 min (64 atoms, 36 k-points, cell with vacuum) on 16 vCPUs (AMD EPYC), summing to 31 min.", "Together these used 15 vCPU-hours.", "These runs were for 5 cuts of its faces together."]}}